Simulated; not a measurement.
{"material": "amorphous SiO₂/largely crystalline HfO₂ with an oxide layer of 75% Lu and 25% Nb", "family": "dipole layers between amorphous silica and largely crystalline hafnia", "design": {"dopant": "Lu", "codopant": "Nb", "share": 25}, "added_cations_1e14_per_cm2": {"Lu": 5.44, "Nb": 1.81}, "method": "Learned potentials made this structure. NEP89 quenched the two films, and PET-MAD relaxed them, and then, with every mass set to 25 u, melted the middle of the stack at 5000 K, held it at 3200 K for 4.5 ps, cooled it to 1400 K in 9 ps and then to 100 K, and relaxed it. r²SCAN at 500 eV (PAW, Γ point, dipole correction) then relaxed it for up to 12 steps, towards 0.12 eV/Å. Atoms tagged 0 stayed where the potentials put them, and those tagged 2 moved as one body. The undoped stacks' and crystalline oxides' values were calculated beforehand in the DFT code, with the same PAW files. A threshold shift is the vacuum step of a blank, which is the same stack with a layer of HfO₂, less this stack's.", "check_against_measurements": "This method missed its check: for six elements, differences between mean shifts were 0.32 V off, where 0.25 was allowed and predicting no change gives 0.44. That supports a large change's direction, and not its size. The other quantities are unchecked. No measured shift was compared for Lu. No measured shift was compared for Nb.", "limits": "There is no silicon channel, gate metal or fixed charge, and the layer was put at the interface by hand. The potentials have no explicit long-range electrostatics. PET-MAD's energies favour large dipoles more than r²SCAN's do, so it probably exaggerates differences between layers. The slab's free faces can set its gap. The melt's height is fixed by an assumed volume for each oxide, which the added thickness mostly repeats.", "note": "This is one small glass. Its step scatters from glass to glass by 0.6 to 1.2 V, depending on the layer, so only the mean of many is a prediction. A state's shares are as the DFT code divides it among the atoms, and another division would give other shares.", "zero_of_the_shifts": "The blank only adds HfO₂ to HfO₂, which should shift nothing, yet its vacuum step lies 0.26 ± 0.05 V from that of the stack with no layer, for an unknown cause. So the zero of these shifts is unsure by about that much, and those from the blank were mostly more negative than the measured ones. This layer's mean shift is negative from the blank and positive from the stack with no layer, so the calculation doesn't show which way it moves a threshold.", "threshold_shift_of_all_cells_V": {"mean": -0.088, "standard_error": 0.078, "cells": 126, "mean_from_the_stack_with_no_layer": 0.186}, "r2SCAN": {"vacuum_step_hafnia_less_silica_eV": 0.116, "slab_gap_eV": 2.049, "highest_filled_state_shares": {"O": 0.91, "Si": 0.03, "Hf": 0.0, "Nb": 0.0, "Lu": 0.06}, "lowest_empty_state_shares": {"O": 0.45, "Si": 0.55, "Hf": 0.0, "Nb": 0.0, "Lu": 0.0}, "threshold_shift_V": -1.067, "largest_force_left_eV_per_angstrom": 0.131, "dopants": {"Lu": {"effective_coordination_number": 4.87, "oxygen_bond_angstrom": 2.178, "share_of_its_oxygens_on_Si": 0.55, "share_of_its_oxygens_on_Hf": 0.45}, "Nb": {"effective_coordination_number": 4.86, "oxygen_bond_angstrom": 1.94, "share_of_its_oxygens_on_Si": 0.0, "share_of_its_oxygens_on_Hf": 0.91}}, "Si_O_Si_bridges": 40, "oxygens_on_one_Si": 15, "O_O_bonds": 0}, "structure_from_the_learned_potentials": {"cell_angstrom": [10.5, 10.5, 29.0], "elements": "O O O O Si O O Si O O O Si O O Si O O Si O O O O O O O O O O Si O Si O Si O O Si O Si O O O O Si O Si O O Si O O Si Si Si O O Si O O O O O Si Si O Si Si O Si Si Si O O O O O O O O O O Hf Hf Hf Hf Hf O Hf O O Hf Hf O O O O O O O O Hf O O O Hf Hf O Hf O O Hf Hf O Hf O O Hf O O O O O O Hf O O Hf Hf Hf O O Hf Hf Hf O Hf O O O O O O O O O Nb O O O O O Lu O Lu O Lu O Lu O O O O Lu O O Nb Lu", "tags": "0100001010110000100011001011011001110111011010101010100011111110001101102121212122212111221212222211221212211112222121111221121121112222111112211111111111111111111111", "positions_angstrom": [[1.927, 1.31, 7.509], [9.91, 9.74, 14.707], [3.949, 4.829, 5.738], [0.362, 1.265, 5.388], [1.901, 1.433, 5.876], [4.692, 8.739, 5.254], [8.777, 5.378, 11.367], [2.369, 4.428, 5.868], [3.369, 0.118, 13.022], [0.579, 6.617, 7.312], [10.367, 9.937, 12.025], [0.878, 5.225, 16.439], [9.398, 4.539, 7.089], [5.057, 4.369, 7.939], [8.849, 8.543, 5.934], [2.846, 0.21, 5.362], [1.546, 8.755, 13.578], [0.757, 1.27, 8.626], [10.086, 7.746, 5.213], [2.122, 8.178, 5.733], [8.519, 1.192, 11.369], [10.325, 7.537, 9.827], [7.41, 8.107, 5.301], [7.438, 3.297, 8.314], [5.393, 2.746, 9.98], [5.612, 6.641, 6.548], [4.697, 7.998, 9.462], [3.136, 8.489, 11.464], [5.364, 5.053, 6.508], [0.99, 5.962, 11.835], [4.987, 1.186, 10.315], [6.166, 9.104, 7.372], [8.04, 3.655, 6.837], [3.411, 1.201, 10.652], [0.277, 5.029, 9.412], [8.989, 8.15, 9.172], [9.86, 1.13, 7.821], [3.074, 9.012, 13.007], [5.908, 0.796, 11.574], [1.429, 1.826, 12.509], [2.357, 2.89, 5.315], [8.994, 9.713, 9.692], [7.48, 6.138, 10.901], [6.804, 4.389, 6.027], [2.956, 1.47, 12.227], [1.598, 4.3, 7.324], [6.582, 6.492, 12.19], [5.981, 8.136, 6.064], [7.38, 0.394, 13.693], [1.528, 5.65, 5.113], [7.208, 1.331, 12.374], [9.491, 1.085, 6.234], [6.12, 3.865, 9.064], [8.904, 10.156, 5.782], [3.611, 9.394, 7.56], [0.962, 7.053, 5.795], [3.738, 2.865, 12.68], [2.283, 6.804, 9.649], [7.725, 7.322, 9.775], [0.498, 0.958, 10.117], [6.492, 4.988, 10.148], [9.633, 0.163, 10.841], [3.602, 7.252, 10.509], [8.875, 8.168, 7.508], [4.966, 9.235, 8.451], [0.256, 5.11, 7.827], [4.122, 5.95, 11.277], [0.854, 6.335, 10.298], [3.306, 9.262, 5.96], [10.459, 8.984, 13.334], [5.283, 0.169, 9.125], [8.444, 2.309, 6.014], [2.639, 6.728, 23.825], [2.683, 5.499, 20.233], [2.635, 1.478, 23.828], [5.724, 2.72, 19.464], [6.137, 9.168, 23.883], [7.315, 8.32, 19.131], [4.384, 1.518, 21.873], [2.41, 0.168, 20.173], [9.638, 5.356, 22.353], [4.388, 2.771, 23.457], [0.888, 8.02, 23.455], [0.29, 7.954, 17.032], [7.886, 8.021, 23.455], [8.084, 4.462, 18.772], [2.648, 9.802, 18.364], [9.781, 0.095, 20.169], [7.886, 1.52, 21.872], [0.888, 2.77, 23.456], [0.996, 6.479, 19.746], [2.638, 9.168, 23.887], [9.422, 7.817, 13.17], [0.889, 4.242, 22.067], [0.883, 1.519, 21.871], [2.638, 3.919, 23.885], [9.636, 6.725, 23.825], [7.885, 6.77, 21.87], [1.164, 8.314, 18.959], [8.052, 2.95, 19.973], [6.136, 6.727, 23.825], [9.638, 3.916, 23.878], [2.632, 3.0, 19.267], [2.64, 0.106, 22.358], [8.003, 10.197, 15.424], [6.137, 1.478, 23.828], [6.137, 5.357, 22.354], [4.184, 4.482, 17.774], [6.676, 10.27, 17.29], [8.415, 10.001, 18.916], [4.295, 4.27, 19.7], [7.887, 9.493, 22.067], [6.137, 0.107, 22.357], [9.638, 9.165, 23.878], [6.138, 3.918, 23.882], [7.77, 6.387, 19.614], [4.385, 6.768, 21.868], [9.68, 5.822, 20.288], [6.756, 6.27, 17.775], [1.323, 6.055, 17.786], [8.882, 1.485, 15.779], [4.387, 4.241, 22.068], [4.387, 8.019, 23.455], [10.267, 3.796, 13.882], [8.255, 5.444, 14.854], [7.888, 2.771, 23.456], [1.092, 1.773, 19.824], [2.883, 2.69, 17.059], [4.387, 9.491, 22.068], [1.639, 9.385, 16.624], [8.405, 5.339, 16.84], [5.94, 8.044, 17.289], [9.639, 0.106, 22.355], [0.891, 9.493, 22.069], [2.638, 5.356, 22.355], [7.887, 4.243, 22.066], [9.958, 2.89, 19.974], [4.42, 2.941, 15.807], [6.05, 5.356, 20.261], [6.056, 0.016, 20.085], [9.416, 9.585, 17.234], [9.638, 1.474, 23.828], [0.886, 6.767, 21.871], [1.922, 1.925, 15.448], [5.252, 4.615, 16.046], [4.192, 8.28, 13.86], [1.331, 1.179, 17.914], [5.241, 4.996, 14.179], [4.0, 0.998, 17.834], [9.27, 6.88, 17.931], [9.795, 5.794, 13.122], [2.149, 4.412, 15.914], [5.856, 7.155, 14.081], [6.956, 8.42, 15.526], [1.791, 3.354, 13.867], [10.122, 4.253, 16.765], [0.409, 0.666, 16.042], [4.285, 8.752, 18.148], [7.811, 1.452, 18.688], [5.019, 6.63, 16.098], [7.064, 2.876, 12.844], [5.216, 4.395, 12.127], [6.942, 3.861, 16.317], [0.369, 6.522, 15.557], [5.758, 0.986, 18.619], [8.38, 3.233, 14.567]]}, "structure_after_r2SCAN": {"cell_angstrom": [10.5, 10.5, 29.0], "elements": "O O O O Si O O Si O O O Si O O Si O O Si O O O O O O O O O O Si O Si O Si O O Si O Si O O O O Si O Si O O Si O O Si Si Si O O Si O O O O O Si Si O Si Si O Si Si Si O O O O O O O O O O Hf Hf Hf Hf Hf O Hf O O Hf Hf O O O O O O O O Hf O O O Hf Hf O Hf O O Hf Hf O Hf O O Hf O O O O O O Hf O O Hf Hf Hf O O Hf Hf Hf O Hf O O O O O O O O O Nb O O O O O Lu O Lu O Lu O Lu O O O O Lu O O Nb Lu", "tags": "0100001010110000100011001011011001110111011010101010100011111110001101102121212122212111221212222211221212211112222121111221121121112222111112211111111111111111111111", "positions_angstrom": [[1.927, 1.31, 7.509], [9.937, 9.78, 14.782], [3.949, 4.829, 5.738], [0.362, 1.265, 5.388], [1.901, 1.433, 5.876], [4.692, 8.739, 5.254], [8.783, 5.497, 11.205], [2.369, 4.428, 5.868], [2.99, 0.467, 12.886], [0.579, 6.617, 7.312], [10.257, 10.514, 12.241], [0.921, 5.844, 16.186], [9.398, 4.539, 7.089], [5.057, 4.369, 7.939], [8.849, 8.543, 5.934], [2.846, 0.21, 5.362], [1.48, 8.897, 13.382], [0.757, 1.27, 8.626], [10.086, 7.746, 5.213], [2.122, 8.178, 5.733], [8.32, 1.345, 11.111], [10.336, 7.505, 9.824], [7.41, 8.107, 5.301], [7.438, 3.297, 8.314], [5.428, 2.749, 9.93], [5.612, 6.641, 6.548], [4.692, 7.996, 9.451], [3.023, 8.788, 11.264], [5.364, 5.053, 6.508], [0.963, 5.887, 11.883], [4.901, 1.247, 10.293], [6.166, 9.104, 7.372], [8.04, 3.655, 6.837], [3.314, 1.429, 10.537], [0.311, 5.006, 9.409], [9.029, 8.187, 9.175], [9.86, 1.13, 7.821], [2.964, 9.34, 12.81], [5.753, 0.869, 11.606], [1.325, 2.427, 12.181], [2.357, 2.89, 5.315], [9.104, 9.721, 9.77], [7.458, 6.234, 10.777], [6.804, 4.389, 6.027], [2.803, 1.858, 12.073], [1.598, 4.3, 7.324], [6.65, 6.679, 12.078], [5.981, 8.136, 6.064], [7.436, 0.642, 13.562], [1.528, 5.65, 5.113], [7.113, 1.499, 12.242], [9.491, 1.085, 6.234], [6.126, 3.883, 9.059], [8.904, 10.156, 5.782], [3.611, 9.394, 7.56], [0.962, 7.053, 5.795], [3.706, 3.158, 12.541], [2.279, 6.787, 9.72], [7.697, 7.408, 9.66], [0.451, 1.064, 10.116], [6.428, 5.074, 10.101], [9.561, 0.35, 10.851], [3.553, 7.416, 10.539], [8.875, 8.168, 7.508], [4.966, 9.235, 8.451], [0.256, 5.11, 7.827], [4.08, 6.253, 11.494], [0.842, 6.291, 10.327], [3.306, 9.262, 5.96], [10.406, 9.257, 13.265], [5.219, 0.169, 9.152], [8.444, 2.309, 6.014], [2.626, 7.433, 23.512], [2.645, 6.155, 19.926], [2.622, 2.184, 23.514], [5.667, 3.355, 19.116], [6.123, 9.873, 23.57], [7.184, 8.841, 18.785], [4.37, 2.223, 21.56], [2.371, 0.828, 19.87], [9.624, 6.062, 22.04], [4.374, 3.477, 23.144], [0.875, 8.725, 23.142], [0.167, 8.606, 16.672], [7.872, 8.726, 23.142], [8.114, 5.076, 18.548], [2.591, 10.374, 18.085], [9.698, 0.751, 19.901], [7.873, 2.226, 21.559], [0.874, 3.475, 23.143], [0.976, 7.164, 19.424], [2.624, 9.874, 23.574], [9.374, 8.187, 12.768], [0.875, 4.947, 21.754], [0.87, 2.225, 21.558], [2.624, 4.625, 23.572], [9.622, 7.43, 23.512], [7.871, 7.476, 21.557], [1.055, 8.994, 18.675], [8.049, 3.517, 19.679], [6.122, 7.432, 23.512], [9.624, 4.621, 23.565], [2.605, 3.628, 18.933], [2.626, 0.812, 22.045], [7.998, 10.585, 15.385], [6.123, 2.184, 23.514], [6.123, 6.062, 22.041], [4.139, 5.235, 17.548], [6.594, 10.837, 16.99], [8.244, 10.622, 18.782], [4.24, 4.904, 19.442], [7.873, 10.199, 21.754], [6.124, 0.812, 22.044], [9.624, 9.87, 23.565], [6.124, 4.624, 23.569], [7.743, 6.968, 19.301], [4.371, 7.474, 21.555], [9.674, 6.518, 19.978], [6.692, 6.691, 17.38], [1.356, 6.82, 17.425], [8.942, 1.878, 15.448], [4.373, 4.947, 21.755], [4.373, 8.724, 23.142], [10.082, 4.17, 13.815], [8.088, 5.909, 14.637], [7.874, 3.477, 23.143], [1.073, 2.408, 19.475], [2.872, 3.323, 16.717], [4.374, 10.197, 21.755], [1.626, 9.969, 16.332], [8.52, 5.83, 16.595], [5.85, 8.547, 17.042], [9.625, 0.812, 22.042], [0.877, 10.198, 21.756], [2.624, 6.062, 22.042], [7.873, 4.948, 21.753], [9.94, 3.508, 19.712], [4.612, 3.491, 15.847], [6.014, 5.997, 19.95], [6.1, 0.659, 19.742], [9.291, 10.179, 17.134], [9.624, 2.18, 23.515], [0.873, 7.473, 21.558], [1.974, 2.566, 15.099], [5.426, 5.236, 16.044], [4.202, 8.75, 13.594], [1.266, 1.786, 17.571], [5.343, 5.363, 14.132], [3.935, 1.543, 17.564], [9.198, 7.478, 17.619], [9.56, 6.144, 13.048], [2.16, 5.051, 15.559], [5.842, 7.562, 13.868], [6.93, 8.844, 15.318], [1.624, 4.073, 13.42], [10.267, 4.818, 16.69], [0.494, 1.243, 15.672], [4.2, 9.286, 17.887], [7.777, 2.072, 18.339], [4.918, 7.177, 15.835], [6.949, 3.068, 12.65], [5.23, 4.611, 12.166], [7.085, 4.28, 16.237], [0.162, 6.995, 15.27], [5.692, 1.647, 18.27], [8.184, 3.564, 14.413]]}, "run_times": ["melt and quench of 2 cells with the learned potential PET-MAD, 64 runs (166 atoms): 3,004 to 6,030 s each on 4 vCPUs (AMD EPYC).", "r²SCAN relaxation, 127 runs (166 atoms): 113 to 1,209 s each on 16 vCPUs (AMD EPYC, Intel Xeon).", "HSE06 single point, 4 runs (166 atoms): 428 to 587 s each on 16 vCPUs (AMD EPYC)."]}